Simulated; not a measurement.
{"formula": "C12H16FeN2O8", "space_group": "P-1", "property": "magnetic ground state among collinear orders", "method": {"name": "r²SCAN+rVV10", "program": "dft", "known_error": "On insulators without a U in our tests, it told rightly whether a magnet has a net moment or is an antiferromagnet in 124 of 135, missed measured ordered moments by 0.4 μB on average, and gave an order to 9 of 22 that really have none. Its competing phases and elements may have used any of our builds. Put on one zero, their energies agreed within 0.13 meV per atom in nine of ten, but about one magnetic run in fifty ended in another state."}, "notes": ["The moments are spins alone, and a site's is that within a sphere whose radius is about 0.4 of its atom's shortest bond.", "Without a U, the gap in r²SCAN+rVV10 of a compound with moments on an open d shell can be several times too narrow."], "caution": "Some of these results are doubtful; see the notes after them.", "values": {"magnetic_order": "ferromagnetic", "kind_of_order_is_decided_in_this_method": false, "net_moment_μB_per_formula_unit": 4.0, "magnetisation_T": 0.14, "site_moments_μB": {"Fe": 3.59}, "list_of_orders": [{"order": "spins opposed in all of the Fe–Fe pairs at 6.26 Å, all at 6.66 Å and none at 9.23 Å", "energy_meV_per_magnetic_atom": -0.2}, {"order": "spins opposed in all of the Fe–Fe pairs at 6.26 Å, all at 6.66 Å and all at 9.23 Å", "energy_meV_per_magnetic_atom": -0.2}, {"order": "spins opposed in all of the Fe–Fe pairs at 6.26 Å, none at 6.66 Å and none at 9.23 Å", "energy_meV_per_magnetic_atom": -0.1}, {"order": "spins opposed in none of the Fe–Fe pairs at 6.26 Å, all at 6.66 Å and none at 9.23 Å", "energy_meV_per_magnetic_atom": -0.1}, {"order": "parallel spins", "energy_meV_per_magnetic_atom": 0}]}, "structure": {"cell": {"a": 6.258, "b": 6.655, "c": 9.231, "alpha": 95.66, "beta": 104.73, "gamma": 113.82}, "sites": [["N", "2i", 0.2435, 0.1457, 0.2296], ["H", "2i", 0.0502, 0.9074, 0.691], ["H", "2i", 0.0733, 0.6589, 0.8794], ["H", "2i", 0.1224, 0.3264, 0.8545], ["H", "2i", 0.1626, 0.6632, 0.5557], ["H", "2i", 0.2002, 0.2023, 0.5857], ["H", "2i", 0.2634, 0.7627, 0.0487], ["H", "2i", 0.3506, 0.2723, 0.8718], ["H", "2i", 0.4382, 0.7825, 0.8267], ["Fe", "1a", 0, 0, 0], ["C", "2i", 0.1469, 0.1447, 0.3442], ["C", "2i", 0.2864, 0.2043, 0.4977], ["C", "2i", 0.3053, 0.6747, 0.2977], ["C", "2i", 0.3589, 0.7189, 0.581], ["C", "2i", 0.4609, 0.7295, 0.4627], ["C", "2i", 0.4888, 0.2175, 0.2679], ["O", "2i", 0.0737, 0.5882, 0.2671], ["O", "2i", 0.1759, 0.8016, 0.9571], ["O", "2i", 0.2243, 0.2668, 0.9182], ["O", "2i", 0.4164, 0.7222, 0.2002]], "relaxed_in": "r²SCAN+rVV10", "starting_structure": "a measured one from the Crystallography Open Database"}, "ground_state": {"method": "r²SCAN+rVV10", "program": "dft", "energy_above_hull_meV_per_atom": 149}, "notes_on_the_results": {"notes": ["By their coarse meshes of k-points, the list's energies can be several meV off.", "The lowest orders that were compared lie within 1 meV per magnetic atom of each other, so in this method the crystal would order only below about 10 K, if at all, unless other pairs of spins couple more strongly.", "Its volume ends 6% smaller than in the measured structure from which it began. The calculation leaves out thermal and zero-point expansion.", "The magnetic order is undecided, since the lowest states are too close to rank with confidence. One of them has opposed spins and no net moment, and the values are for another.", "No state is clearly lower than this one, of those found from nine collinear starts. The list's distances and energies, per Fe, are from rougher runs with fewer k-points, on the structure relaxed from parallel spins. With the full k-points, and relaxed only where that promised a gain, the best other state lies 0.2 meV per Fe lower. That is so slight that parallel spins are shown by convention. The list leaves out further states, from 0.0 up.", "Other spin states of Fe were relaxed from the one that is given, of a net 4 μB per Fe, with any net moment held. They kept its symmetry, so another distortion could lower them. The state without spin polarisation lies 318 meV per Fe higher. The state of 2 μB lies 433 meV per Fe higher."]}}